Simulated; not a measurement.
{"formula": "Nb3Al", "space_group": "Pm-3n", "property": "pair of antisites", "of": {"defect": "Al and Nb on each other's sites", "charge": 0}, "method": {"name": "r²SCAN supercell, relaxed in a fixed cell", "program": "dft", "known_error": "It wasn't checked against measurement; in seven tests a larger cell changed it by up to 0.34 eV, and may change it by more where the two atoms aren't neighbours or leave their sites."}, "notes": ["Two nearby atoms of unlike elements, from among Al and Nb, were exchanged in a supercell of 64 atoms that repeats every 10.4 Å, and all atoms were relaxed in the fixed cell."], "structure": {"cell": {"a": 5.184}, "sites": [["Nb", "6c", 0.25, 0, 0.5], ["Al", "2a", 0, 0, 0]], "relaxed_in": "r²SCAN", "starting_structure": "a calculated one from the Materials Project"}, "values": {"energy_to_exchange_two_nearby_atoms_eV": -0.16}, "ground_state": {"method": "r²SCAN", "program": "dft", "energy_above_hull_meV_per_atom": 37, "magnetic_order": "none"}, "notes_on_the_results": {"notes": ["The pair is Al–Nb (2.90 Å), whose exchange takes −0.16 eV. Since that is below zero, the crystal is lower with some atoms exchanged than in this order.", "The mean distance to the atoms that were nearest to each site goes from 2.90 to 2.92 Å with Nb on Al's site (11 Nb and 1 Al) and from 2.80 to 2.84 Å with Al on Nb's site (3 Nb and 3 Al, which end at 2.68 to 2.93 Å).", "A learned potential (PET-OMat) gave DFT its first guess, and found no other low minimum by pushing the atoms around this pair, leaving aside any in which it goes back."]}, "run_times": {"this_property": ["The learned potential PET-OMat, relaxations of a supercell with an antisite pair (64 atoms, 1 defect position): 25 s on 16 vCPUs (AMD EPYC).", "r²SCAN relaxation in a fixed cell, 2 runs (64 atoms, 3×3×3 k-mesh): 1.7 min (5 steps) and 1.8 min (7 steps) on 16 vCPUs (AMD EPYC).", "r²SCAN single point, 3 runs (64 atoms): from 1.9 min (3×3×3 k-mesh, spin-polarised) to 3.8 min (128 k-points) on 16 vCPUs (AMD EPYC), summing to 7.6 min.", "r²SCAN single point, 2 runs (8 atoms): 4 s (6×6×6 k-mesh) and 6 s (1,024 k-points) on 4 vCPUs (AMD EPYC).", "Together these used 3.1 vCPU-hours.", "Its runs, timed or not, include those on the perfect crystal."]}}